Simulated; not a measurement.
{"formula": "Mg2Ni2RuZn5", "space_group": "P4/mbm", "property": "magnetic ground state among collinear orders", "method": {"name": "r²SCAN", "program": "dft", "known_error": "On metals with no moment on V to Ni or in an f shell in our tests, it told rightly whether a magnet has a net moment or is an antiferromagnet in 4 of 7, gave moments to 7 of 18 that have no magnetic order, and made weak magnets' moments several times too large. Its competing phases and elements may have used any of our builds. Put on one zero, their energies agreed within 0.13 meV per atom in nine of ten, but about one magnetic run in fifty ended in another state."}, "notes": ["The moments are spins alone, and a site's is that within a sphere whose radius is about 0.4 of its atom's shortest bond.", "The polarisation is averaged over about 0.1 eV.", "Moments that are too large can reverse the polarisation's sign, as they do in iron.", "In our tests r²SCAN made most magnetic metals' net moments too large, a few by over half. A weak moment can be several times too large, and even a large one may not be real."], "caution": "Some of these results are doubtful; see the notes after them.", "structure": {"cell": {"a": 8.587, "c": 3.821}, "sites": [["Mg", "4g", 0.1766, 0.6766, 0], ["Ni", "4g", 0.3818, 0.8818, 0], ["Ru", "2a", 0, 0, 0], ["Zn", "2c", 0, 0.5, 0.5], ["Zn", "8j", 0.0691, 0.2034, 0.5]], "relaxed_in": "r²SCAN", "starting_structure": "a calculated one from the Alexandria database"}, "values": {"magnetic_order": "ferromagnetic", "kind_of_order_is_decided_in_this_method": true, "net_moment_μB_per_formula_unit": 1.2, "magnetisation_T": 0.099, "site_moments_μB": {"Ni": 0.11, "Ru": 0.92}, "spin_polarisation_at_fermi_level_percent": 9, "list_of_orders": [{"order": "parallel spins", "energy_meV_per_magnetic_atom": 0}, {"order": "spins opposed in none of the Ru–Ru pairs at 3.83 Å and all at 6.07 Å", "energy_meV_per_magnetic_atom": 21}, {"order": "spins opposed in none of the Ru–Ru pairs at 3.83 Å and 1/4 at 6.07 Å", "energy_meV_per_magnetic_atom": 22}, {"order": "spins opposed in none of the Ru–Ru pairs at 3.83 Å and half at 6.07 Å", "energy_meV_per_magnetic_atom": 35}, {"order": "spins opposed in all of the Ru–Ru pairs at 3.83 Å and none at 6.07 Å (0.5 μB on Ru)", "energy_meV_per_magnetic_atom": 43}]}, "ground_state": {"method": "r²SCAN", "program": "dft", "energy_above_hull_meV_per_atom": 52}, "notes_on_the_results": {"notes": ["By their coarse meshes of k-points, the list's energies can be several meV off.", "This is the lowest state found from eight collinear starts. The list's distances and energies, per Ru, are from rougher runs with fewer k-points, on the structure relaxed from parallel spins. With the two compared states relaxed and with the full k-points, the best other state lies 26 meV per Ru higher. The list leaves out further states, from +49 up.", "The ground state leaves out spin–orbit coupling, which is strong on Ru, and can change or remove the moments, and with them the order and any gap."]}}